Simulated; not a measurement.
{"formula": "TlCr2Te4", "space_group": "R-3m", "property": "band gap", "method": {"name": "HSE06, without phonons or spin–orbit coupling", "program": "dft", "known_error": "In our tests HSE06 left no gap in two magnets that are measured to have one of about 1 eV or more."}, "notes": ["The calculation keeps the crystal's symmetry, so it could miss a gap that needs orbitals or charges to order, or atoms to pair.", "The remaining notes are on the crystal's structure and ground state.", "r²SCAN+rVV10 can give a metal moments that are too large, or that the real one lacks, and can choose the wrong order."], "values": {"band_gap_eV": 0.0}, "structure": {"cell": {"a": 4.007, "c": 40.987}, "sites": [["Tl", "3a", 0, 0, 0], ["Cr", "6c", 0, 0, 0.4289], ["Te", "6c", 0, 0, 0.1312], ["Te", "6c", 0, 0, 0.2738]], "relaxed_in": "r²SCAN+rVV10", "starting_structure": "a calculated one from the Alexandria database"}, "ground_state": {"method": "r²SCAN+rVV10", "program": "dft", "energy_above_hull_meV_per_atom": 12, "band_gap_eV": 0.0, "band_gap_with_spin_orbit_eV": 0.0, "magnetic_order": "antiferromagnetic"}, "run_times": {"this_property": ["HSE06 single point with band energies (14 atoms, 49 k-points, bands at 6 k-points, spin-polarised): 3.8 min on 16 vCPUs (Intel Xeon).", "HSE06 single point with band energies (14 atoms, 49 k-points, bands at 6 k-points, spin-polarised): 1.7 min on 32 vCPUs (Intel Xeon).", "PBEsol+U single point, 6 runs (14 atoms, 16 k-points, spin-polarised): 7 to 18 s each on 4 vCPUs (Intel Xeon), summing to 77 s.", "PBEsol+U search for the lowest filling of the orbitals (14 atoms, 16 k-points, spin-polarised, light settings): 18 s on 4 vCPUs (Intel Xeon).", "Together these used 2.0 vCPU-hours."]}}